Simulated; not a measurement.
{"formula": "YCo5P3", "space_group": "Pnma", "property": "relaxed structure and formation energy", "method": {"name": "r²SCAN", "program": "dft", "known_error": "On magnetic metals in our tests, it missed measured formation enthalpies by 0.08 eV per atom and volumes by 2% on average. Its competing phases and elements may have used one too. Put on one zero, their energies agreed within 0.13 meV per atom in nine of ten, but about one magnetic run in fifty ended in another state."}, "notes": ["A learned potential took the relaxation's first steps, and DFT finished it. No distortion of lower symmetry was looked for, except any that an order of spins or orbitals brings, so the crystal may be unstable against one.", "The hull is built from a list of measured and predicted phases of these elements, in the same method. Most of those were relaxed by a learned potential and then loosely by DFT, which in a few left the potential's cell as it was.", "In our tests the cohesive energies of 22 transition metals missed by 0.4 eV per atom on average, and a compound carries its elements' errors in proportion.", "The states at the Fermi level are averaged over about 0.1 eV.", "A label such as Co1 counts that element's sites, in the structure's order.", "The formation energy is relative to hcp Y (ferromagnetic in r²SCAN, unlike the real metal; the moments lower that metal by about 40 meV per Y atom), ferromagnetic fcc Co (lower in r²SCAN than its usual form) and black P (measured enthalpies usually start from red P or else from white P, which lies higher).", "r²SCAN puts the magnetic metals Cr, Fe and Co too low in energy beside many of their compounds, so one that has been made can seem unstable, most of all where that element is among its competing phases. In our tests, the formation energies of CoSb, Co₂P, Zr₂Co, HfCo₂, FeGe, FeSi and Cr₃Si lay about 0.1 to 0.2 eV per atom above measured ones, but those of Pt's alloys with Cr or Fe (CrPt₃, FePt, FePt₃ and Fe₃Pt) lay about as far below.", "r²SCAN can give a metal moments that are too large, or that the real one lacks, and can choose the wrong order."], "caution": "Some of these results are doubtful; see the notes after them.", "values": {"formation_energy_eV_per_atom": -0.772, "energy_above_hull_meV_per_atom": 0, "cohesive_energy_eV_per_atom": 4.98, "band_gap_eV": 0.0, "states_at_fermi_level_per_eV_per_atom": 0.38, "unenhanced_sommerfeld_coefficient_mJ_per_K2_per_mol_of_atoms": 0.89, "density_g_per_cm3": 7.29, "volume_Å3_per_atom": 12.05, "magnetic_order": "antiferromagnetic", "kind_of_order_is_decided_in_this_method": false, "net_moment_μB_per_formula_unit": 0.0, "dimensions_of_bonding": 3, "is_polar": false, "nearest_neighbours_Å": {"Co–P": 2.13, "Y–P": 2.78}, "neighbours": {"Y": "6 P (2 at 2.78, 2 at 2.83 and 2 at 2.84 Å), 11 Co at 2.87 to 3.22 Å and 2 Y at 3.65 Å [YP₆ trigonal prism; 2 more P at 3.62 to 3.70 Å]", "Co1 and Co2": "4 P at 2.15 to 2.32 Å, 5 Co at 2.53 to 2.76 Å and 3 Y at 2.97 to 3.10 Å [CoP₄ tetrahedron, angles 104 to 112°]", "Co3": "4 P (1 at 2.13, 1 at 2.15 and 2 at 2.23 Å), 7 Co at 2.50 to 2.73 Å and 1 Y at 2.93 Å [CoP₄ tetrahedron, angles 98 to 114°]", "Co4": "4 P (1 at 2.29 and 3 at 2.30 Å), 5 Co (1 at 2.54, 2 at 2.65 and 2 at 2.70 Å) and 3 Y (2 at 2.87 and 1 at 3.07 Å) [CoP₄ tetrahedron, angles 105 to 113°]", "Co5": "5 P (1 at 2.21, 2 at 2.46 and 2 at 2.57 Å), 8 Co at 2.59 to 2.76 Å and 1 Y at 3.22 Å", "P1": "7 Co (5 at 2.15 to 2.25 and 2 at 2.57 Å) and 2 Y at 2.83 Å", "P2 and P3": "7 Co at 2.13 to 2.46 Å and 2 Y at 2.78 to 2.84 Å"}, "lowest_mixture_of_other_formulas": [{"formula": "Y2Co12P7", "space_group": "P-6", "share_of_atoms": 0.636, "formation_energy_eV_per_atom": -0.726, "structure_is_by_analogy": true}, {"formula": "Y5Co19P12", "space_group": "P-62m", "share_of_atoms": 0.364, "formation_energy_eV_per_atom": -0.83, "structure_is_from": "the Materials Project"}], "energy_above_that_mixture_meV_per_atom": -8}, "structure": {"cell": {"a": 11.66, "b": 3.652, "c": 10.189}, "sites": [["Y", "4c", 0.202, 0.25, 0.0821], ["Co", "4c", 0.1756, 0.25, 0.7792], ["Co", "4c", 0.1974, 0.25, 0.3829], ["Co", "4c", 0.4328, 0.25, 0.9673], ["Co", "4c", 0.488, 0.25, 0.5935], ["Co", "4c", 0.4918, 0.25, 0.2124], ["P", "4c", 0.1127, 0.25, 0.5809], ["P", "4c", 0.3674, 0.25, 0.7717], ["P", "4c", 0.3919, 0.25, 0.3971]], "relaxed_in": "r²SCAN", "before_relaxation": {"source": "a calculated one from the Materials Project", "space_group": "Pnma", "cell": {"a": 11.653, "b": 3.641, "c": 10.193}, "sites": [["Y", "4c", 0.2014, 0.25, 0.082], ["Co", "4c", 0.1753, 0.25, 0.7783], ["Co", "4c", 0.1984, 0.25, 0.3826], ["Co", "4c", 0.4333, 0.25, 0.9667], ["Co", "4c", 0.4877, 0.25, 0.5948], ["Co", "4c", 0.4889, 0.25, 0.2112], ["P", "4c", 0.1134, 0.25, 0.58], ["P", "4c", 0.3669, 0.25, 0.7712], ["P", "4c", 0.3926, 0.25, 0.3979]]}}, "notes_on_the_results": {"notes": ["Through its 6 P, Y shares faces with 2 Y, edges with 12 Co, and corners with 18 Co. Through their 4 P, Co1, Co2 and Co4 each share edges with 3 Y and 5 Co, and corners with 2 Y and 14 Co (Co–P–Co 103 to 148°). Through its 4 P, Co3 shares edges with 1 Y and 7 Co, and corners with 6 Y and 10 Co (Co–P–Co 103 to 138°). Through its 5 P, Co5 shares edges with 2 Y and 10 Co, and corners with 6 Y and 10 Co (Co–P–Co 118 to 142°).", "Another structure of this formula, one built by analogy with a form of LaCo₅P₃, in space group Cmcm, lies 70 meV per atom above the crystal.", "The relaxed crystal is itself among the listed phases, one from the Materials Project, and the Materials Project or the COD lists a sample in its space group.", "The magnetic order is undecided, since the lowest states are too close to rank with confidence."]}, "run_times": {"relaxation_and_ground_state": ["The learned potential PET-OMat, first guess at the structure, which DFT may not use (36 atoms): 8 s on 4 vCPUs (Intel Xeon).", "r²SCAN single point (36 atoms, 24 k-points, spin-polarised): 65 s on 4 vCPUs (AMD EPYC).", "r²SCAN single point, 24 runs: from 23 s (36 atoms, 108 k-points, light settings) to 3.8 min (36 atoms, 224 k-points, spin-polarised) on 16 vCPUs (AMD EPYC), summing to 55 min.", "r²SCAN relaxation, 3 runs (36 atoms, 96 k-points, spin-polarised): from 2.0 min (6 steps) to 3.6 min (5 steps) on 16 vCPUs (AMD EPYC), summing to 8.5 min.", "r²SCAN single point, 27 runs (spin-polarised, light settings): from 2.1 min (36 atoms, 108 k-points) to 9.1 min (72 atoms, 54 k-points) on 16 vCPUs (AMD EPYC), summing to 2.0 h.", "r²SCAN single point, 14 runs (spin-polarised, light settings): from 6.2 min (36 atoms, 108 k-points) to 32 min (72 atoms, 60 k-points) on 32 vCPUs (AMD EPYC), summing to 2.4 h.", "r²SCAN single point, with its SCF unconverged, 12 runs (spin-polarised, light settings): from 5.0 min to 15 min (both of those: 36 atoms, 108 k-points) on 16 vCPUs (AMD EPYC), summing to 2.3 h.", "r²SCAN single point with band energies (36 atoms, 224 k-points, bands at 132 k-points, spin-polarised): 5.6 min on 16 vCPUs (AMD EPYC).", "Together these used 165 vCPU-hours."]}}